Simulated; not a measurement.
{"series": "Al on Si in 3C-SiC", "what_changes": "the dopant's concentration, and with it the shape of its ordered array", "about": "These values are gathered from the members' own records, and the series may have further members that aren't given here. A pair of members is compared in the methods that have both. The methods disagree on it if two put it in opposite orders, each by more than any stated margin, and it's otherwise too close to tell if one is within that margin. Signs are counted likewise. A percentage is null where the mean size is within the margin. Agreement between methods doesn't show that they're right.", "quantities": [{"quantity": "free electrons for each dopant, with holes negative", "methods_and_checks": ["Plane-wave PAW calculations in VASP 6.6.1 (our patched build) of ordered supercells with the undoped lattice, on r²SCAN's structures (with rVV10 in a layered host), with no spin–orbit coupling. Our own script unfolds their bands onto the host's."], "members": [{"member": "0.926% of the Si sites (4.5×10²⁰ cm⁻³)", "r²SCAN": -1.0, "TASK": -1.0, "LAK": -1.0}, {"member": "1.56% of the Si sites (7.6×10²⁰ cm⁻³)", "HSE06": -1.0, "r²SCAN": -1.0, "TASK": -1.0, "LAK": -1.0}, {"member": "3.12% of the Si sites (1.5×10²¹ cm⁻³)", "HSE06": -1.0, "r²SCAN": -1.0, "TASK": -1.0, "LAK": -1.0}, {"member": "3.7% of the Si sites (1.8×10²¹ cm⁻³)", "HSE06": -1.0, "r²SCAN": -1.0, "TASK": -1.0, "LAK": -1.0}, {"member": "6.25% of the Si sites (3.0×10²¹ cm⁻³)", "HSE06": -1.0, "r²SCAN": -1.0, "TASK": -1.0, "LAK": -1.0}], "agreement": {"margin": 0.15, "all methods": {"on_each_member's_sign": {"agree": 5, "disagree": 0}, "on_each_pair's_order": {"agree": 0, "disagree": 0, "too_close_to_tell": 10}}, "TASK against r²SCAN": {"on_each_member's_sign": {"agree": 5, "disagree": 0}, "on_each_pair's_order": {"agree": 0, "disagree": 0, "too_close_to_tell": 10}, "mean_difference": 0.0, "mean_absolute_difference_as_percent_of_the_mean_size": 0.0, "mean_absolute_difference_in_changes_between_members_as_percent_of_their_mean_size": null}, "LAK against r²SCAN": {"on_each_member's_sign": {"agree": 5, "disagree": 0}, "on_each_pair's_order": {"agree": 0, "disagree": 0, "too_close_to_tell": 10}, "mean_difference": 0.0, "mean_absolute_difference_as_percent_of_the_mean_size": 0.0, "mean_absolute_difference_in_changes_between_members_as_percent_of_their_mean_size": null}, "HSE06 against r²SCAN": {"on_each_member's_sign": {"agree": 4, "disagree": 0}, "on_each_pair's_order": {"agree": 0, "disagree": 0, "too_close_to_tell": 6}, "mean_difference": 0.0, "mean_absolute_difference_as_percent_of_the_mean_size": 0.0, "mean_absolute_difference_in_changes_between_members_as_percent_of_their_mean_size": null}}}, {"quantity": "the change in the gap between the host's band edges, at the undoped lattice, in eV", "methods_and_checks": ["Plane-wave PAW calculations in VASP 6.6.1 (our patched build) of ordered supercells with the undoped lattice, on r²SCAN's structures (with rVV10 in a layered host), with no spin–orbit coupling. Our own script unfolds their bands onto the host's. None of these functionals has the carriers' dynamical screening, which narrows a real doped crystal's gap, and only the hybrid has part of their exchange. The gap's narrowing by carriers missed our check: for Si in β-Ga₂O₃ and Zn in GaAs, HSE06 gave only about 12% of that inferred from measurements, and the meta-GGAs about 5%. For 11 isovalent dopants in tetrahedral hosts and In₂O₃, HSE06's change of gap, with the lattice free, always had the measured sign, and a median error of 0.02 eV, or 18% (15 to 34% in the meta-GGAs). It missed our check on the differences between one host's dopants. The array's shape matters. For 147 dopants in two shapes of cell, scaled to one concentration, r²SCAN's change of gap differed by a median of 0.012 eV (28% of it), and for one in ten by over 0.04 eV, or more than its own size. The edges are the host's own, at Γ and at X, and each is the mean of any states that the dopant splits, at one k-point of the cell. Its own states, a split-off one or another valley may lie further into the gap."], "members": [{"member": "0.926% of the Si sites (4.5×10²⁰ cm⁻³)", "r²SCAN": -0.022, "TASK": -0.021, "LAK": -0.026}, {"member": "1.56% of the Si sites (7.6×10²⁰ cm⁻³)", "HSE06": -0.06, "r²SCAN": -0.03, "TASK": -0.027, "LAK": -0.035}, {"member": "3.12% of the Si sites (1.5×10²¹ cm⁻³)", "HSE06": -0.056, "r²SCAN": -0.014, "TASK": -0.01, "LAK": -0.021}, {"member": "3.7% of the Si sites (1.8×10²¹ cm⁻³)", "HSE06": -0.113, "r²SCAN": -0.046, "TASK": -0.042, "LAK": -0.054}, {"member": "6.25% of the Si sites (3.0×10²¹ cm⁻³)", "HSE06": -0.098, "r²SCAN": 0.0, "TASK": 0.006, "LAK": -0.014}], "agreement": {"margin": 0.01, "all methods": {"on_each_member's_sign": {"agree": 3, "disagree": 0, "too_close_to_tell": 2}, "on_each_pair's_order": {"agree": 5, "disagree": 2, "too_close_to_tell": 3}}, "TASK against r²SCAN": {"on_each_member's_sign": {"agree": 3, "disagree": 0, "too_close_to_tell": 2}, "on_each_pair's_order": {"agree": 8, "disagree": 0, "too_close_to_tell": 2}, "mean_difference": 0.0036, "mean_absolute_difference_as_percent_of_the_mean_size": 16.1, "mean_absolute_difference_in_changes_between_members_as_percent_of_their_mean_size": 10.2}, "LAK against r²SCAN": {"on_each_member's_sign": {"agree": 4, "disagree": 0, "too_close_to_tell": 1}, "on_each_pair's_order": {"agree": 7, "disagree": 0, "too_close_to_tell": 3}, "mean_difference": -0.0076, "mean_absolute_difference_as_percent_of_the_mean_size": 33.9, "mean_absolute_difference_in_changes_between_members_as_percent_of_their_mean_size": 21.3}, "HSE06 against r²SCAN": {"on_each_member's_sign": {"agree": 3, "disagree": 0, "too_close_to_tell": 1}, "on_each_pair's_order": {"agree": 3, "disagree": 2, "too_close_to_tell": 1}, "mean_difference": -0.0593, "mean_absolute_difference_as_percent_of_the_mean_size": 263.3, "mean_absolute_difference_in_changes_between_members_as_percent_of_their_mean_size": 148.7}}}, {"quantity": "the change in the gap once the lattice is free, in eV", "methods_and_checks": ["Plane-wave PAW calculations in VASP 6.6.1 (our patched build) of ordered supercells with the undoped lattice, on r²SCAN's structures (with rVV10 in a layered host), with no spin–orbit coupling. Our own script unfolds their bands onto the host's. None of these functionals has the carriers' dynamical screening, which narrows a real doped crystal's gap, and only the hybrid has part of their exchange. The gap's narrowing by carriers missed our check: for Si in β-Ga₂O₃ and Zn in GaAs, HSE06 gave only about 12% of that inferred from measurements, and the meta-GGAs about 5%. For 11 isovalent dopants in tetrahedral hosts and In₂O₃, HSE06's change of gap, with the lattice free, always had the measured sign, and a median error of 0.02 eV, or 18% (15 to 34% in the meta-GGAs). It missed our check on the differences between one host's dopants. The array's shape matters. For 147 dopants in two shapes of cell, scaled to one concentration, r²SCAN's change of gap differed by a median of 0.012 eV (28% of it), and for one in ten by over 0.04 eV, or more than its own size. The edges are the host's own, at Γ and at X, and each is the mean of any states that the dopant splits, at one k-point of the cell. Its own states, a split-off one or another valley may lie further into the gap. To that is added the undoped host's change of gap, in r²SCAN, under the strain that would free the doped cell."], "members": [{"member": "0.926% of the Si sites (4.5×10²⁰ cm⁻³)", "r²SCAN": -0.021, "TASK": -0.02, "LAK": -0.025}, {"member": "1.56% of the Si sites (7.6×10²⁰ cm⁻³)", "HSE06": -0.058, "r²SCAN": -0.028, "TASK": -0.026, "LAK": -0.033}, {"member": "3.12% of the Si sites (1.5×10²¹ cm⁻³)", "HSE06": -0.053, "r²SCAN": -0.01, "TASK": -0.006, "LAK": -0.018}, {"member": "3.7% of the Si sites (1.8×10²¹ cm⁻³)", "HSE06": -0.109, "r²SCAN": -0.042, "TASK": -0.038, "LAK": -0.05}, {"member": "6.25% of the Si sites (3.0×10²¹ cm⁻³)", "HSE06": -0.091, "r²SCAN": 0.006, "TASK": 0.013, "LAK": -0.007}], "agreement": {"margin": 0.01, "all methods": {"on_each_member's_sign": {"agree": 3, "disagree": 1, "too_close_to_tell": 1}, "on_each_pair's_order": {"agree": 5, "disagree": 2, "too_close_to_tell": 3}}, "TASK against r²SCAN": {"on_each_member's_sign": {"agree": 3, "disagree": 0, "too_close_to_tell": 2}, "on_each_pair's_order": {"agree": 9, "disagree": 0, "too_close_to_tell": 1}, "mean_difference": 0.0036, "mean_absolute_difference_as_percent_of_the_mean_size": 16.8, "mean_absolute_difference_in_changes_between_members_as_percent_of_their_mean_size": 12.3}, "LAK against r²SCAN": {"on_each_member's_sign": {"agree": 3, "disagree": 0, "too_close_to_tell": 2}, "on_each_pair's_order": {"agree": 8, "disagree": 0, "too_close_to_tell": 2}, "mean_difference": -0.0076, "mean_absolute_difference_as_percent_of_the_mean_size": 35.5, "mean_absolute_difference_in_changes_between_members_as_percent_of_their_mean_size": 18.4}, "HSE06 against r²SCAN": {"on_each_member's_sign": {"agree": 2, "disagree": 0, "too_close_to_tell": 2}, "on_each_pair's_order": {"agree": 3, "disagree": 2, "too_close_to_tell": 1}, "mean_difference": -0.0593, "mean_absolute_difference_as_percent_of_the_mean_size": 275.6, "mean_absolute_difference_in_changes_between_members_as_percent_of_their_mean_size": 138.9}}}, {"quantity": "the Fermi level's depth into the valence band, in eV", "methods_and_checks": ["Plane-wave PAW calculations in VASP 6.6.1 (our patched build) of ordered supercells with the undoped lattice, on r²SCAN's structures (with rVV10 in a layered host), with no spin–orbit coupling. Our own script unfolds their bands onto the host's. The rise of the absorption edge, or of the Fermi level over the valence edge, missed our check: for 10 donors in oxides and GaN, HSE06's was always above the measured one, by a median of 0.24 eV, or 82%, and the meta-GGAs' by 0.23 to 0.29 eV. It had the right order in 39 of the 41 pairs of one lab's samples that differ by over 0.05 eV. Between two shapes of cell, for 120 donors and acceptors in r²SCAN, the dopant's effect on the Fermi level differed by a median of 0.006 eV (2% of its depth), and for one in ten by over 0.04 eV (9%). Its effect on the mass differed by under 4% of the mass for nine in ten."], "members": [{"member": "0.926% of the Si sites (4.5×10²⁰ cm⁻³)", "r²SCAN": 0.057, "TASK": 0.059, "LAK": 0.058}, {"member": "1.56% of the Si sites (7.6×10²⁰ cm⁻³)", "HSE06": 0.098, "r²SCAN": 0.088, "TASK": 0.092, "LAK": 0.089}, {"member": "3.12% of the Si sites (1.5×10²¹ cm⁻³)", "HSE06": 0.149, "r²SCAN": 0.138, "TASK": 0.144, "LAK": 0.14}, {"member": "3.7% of the Si sites (1.8×10²¹ cm⁻³)", "HSE06": 0.203, "r²SCAN": 0.169, "TASK": 0.176, "LAK": 0.171}, {"member": "6.25% of the Si sites (3.0×10²¹ cm⁻³)", "HSE06": 0.239, "r²SCAN": 0.214, "TASK": 0.224, "LAK": 0.216}], "agreement": {"margin": 0.03, "all methods": {"on_each_member's_sign": {"agree": 5, "disagree": 0}, "on_each_pair's_order": {"agree": 10, "disagree": 0}}, "TASK against r²SCAN": {"on_each_member's_sign": {"agree": 5, "disagree": 0}, "on_each_pair's_order": {"agree": 10, "disagree": 0}, "mean_difference": 0.0058, "mean_absolute_difference_as_percent_of_the_mean_size": 4.4, "mean_absolute_difference_in_changes_between_members_as_percent_of_their_mean_size": 4.8}, "LAK against r²SCAN": {"on_each_member's_sign": {"agree": 5, "disagree": 0}, "on_each_pair's_order": {"agree": 10, "disagree": 0}, "mean_difference": 0.0016, "mean_absolute_difference_as_percent_of_the_mean_size": 1.2, "mean_absolute_difference_in_changes_between_members_as_percent_of_their_mean_size": 0.8}, "HSE06 against r²SCAN": {"on_each_member's_sign": {"agree": 4, "disagree": 0}, "on_each_pair's_order": {"agree": 6, "disagree": 0}, "mean_difference": 0.02, "mean_absolute_difference_as_percent_of_the_mean_size": 13.1, "mean_absolute_difference_in_changes_between_members_as_percent_of_their_mean_size": 21.0}}}, {"quantity": "the holes' optical mass, in free electron masses", "methods_and_checks": ["Plane-wave PAW calculations in VASP 6.6.1 (our patched build) of ordered supercells with the undoped lattice, on r²SCAN's structures (with rVV10 in a layered host), with no spin–orbit coupling. Our own script unfolds their bands onto the host's. The masses missed our check against measured plasma energies: for 10 pairs of host and dopant, HSE06's median error was 32%, and the meta-GGAs' 19 to 34%. In HSE06, Mo in In₂O₃ got no mass, and counts as a miss. P in Ge was within 1%, Sn in In₂O₃ about 10% too light, C in GaAs 45% too heavy, and Nb in SrTiO₃ 65% too light. Two labs' masses for Al in ZnO themselves differ by a factor of 1.8. Between two shapes of cell, for 120 donors and acceptors in r²SCAN, the dopant's effect on the Fermi level differed by a median of 0.006 eV (2% of its depth), and for one in ten by over 0.04 eV (9%). Its effect on the mass differed by under 4% of the mass for nine in ten."], "members": [{"member": "0.926% of the Si sites (4.5×10²⁰ cm⁻³)", "r²SCAN": 0.715, "TASK": 0.676, "LAK": 0.723}, {"member": "1.56% of the Si sites (7.6×10²⁰ cm⁻³)", "HSE06": 0.715, "r²SCAN": 0.746, "TASK": 0.703, "LAK": 0.756}, {"member": "3.12% of the Si sites (1.5×10²¹ cm⁻³)", "HSE06": 0.705, "r²SCAN": 0.743, "TASK": 0.706, "LAK": 0.745}, {"member": "3.7% of the Si sites (1.8×10²¹ cm⁻³)", "HSE06": 0.733, "r²SCAN": 0.781, "TASK": 0.739, "LAK": 0.787}, {"member": "6.25% of the Si sites (3.0×10²¹ cm⁻³)", "HSE06": 0.722, "r²SCAN": 0.778, "TASK": 0.74, "LAK": 0.783}], "agreement": {"margin": 0.06, "all methods": {"on_each_member's_sign": {"agree": 5, "disagree": 0}, "on_each_pair's_order": {"agree": 1, "disagree": 0, "too_close_to_tell": 9}}, "TASK against r²SCAN": {"on_each_member's_sign": {"agree": 5, "disagree": 0}, "on_each_pair's_order": {"agree": 2, "disagree": 0, "too_close_to_tell": 8}, "mean_difference": -0.0398, "mean_absolute_difference_as_percent_of_the_mean_size": 5.3, "mean_absolute_difference_in_changes_between_members_as_percent_of_their_mean_size": null}, "LAK against r²SCAN": {"on_each_member's_sign": {"agree": 5, "disagree": 0}, "on_each_pair's_order": {"agree": 1, "disagree": 0, "too_close_to_tell": 9}, "mean_difference": 0.0062, "mean_absolute_difference_as_percent_of_the_mean_size": 0.8, "mean_absolute_difference_in_changes_between_members_as_percent_of_their_mean_size": null}, "HSE06 against r²SCAN": {"on_each_member's_sign": {"agree": 4, "disagree": 0}, "on_each_pair's_order": {"agree": 0, "disagree": 0, "too_close_to_tell": 6}, "mean_difference": -0.0433, "mean_absolute_difference_as_percent_of_the_mean_size": 5.7, "mean_absolute_difference_in_changes_between_members_as_percent_of_their_mean_size": null}}}, {"quantity": "the holes' optical mass over that of the undoped host's rigid bands with as many, less one, in %", "methods_and_checks": ["Plane-wave PAW calculations in VASP 6.6.1 (our patched build) of ordered supercells with the undoped lattice, on r²SCAN's structures (with rVV10 in a layered host), with no spin–orbit coupling. Our own script unfolds their bands onto the host's. Between two shapes of cell, for 120 donors and acceptors in r²SCAN, the dopant's effect on the Fermi level differed by a median of 0.006 eV (2% of its depth), and for one in ten by over 0.04 eV (9%). Its effect on the mass differed by under 4% of the mass for nine in ten."], "members": [{"member": "0.926% of the Si sites (4.5×10²⁰ cm⁻³)", "r²SCAN": 7.0, "TASK": 6.0, "LAK": 8.0}, {"member": "1.56% of the Si sites (7.6×10²⁰ cm⁻³)", "HSE06": 9.0, "r²SCAN": 10.0, "TASK": 9.0, "LAK": 11.0}, {"member": "3.12% of the Si sites (1.5×10²¹ cm⁻³)", "HSE06": 4.0, "r²SCAN": 6.0, "TASK": 6.0, "LAK": 6.0}, {"member": "3.7% of the Si sites (1.8×10²¹ cm⁻³)", "HSE06": 7.0, "r²SCAN": 10.0, "TASK": 10.0, "LAK": 11.0}, {"member": "6.25% of the Si sites (3.0×10²¹ cm⁻³)", "HSE06": 3.0, "r²SCAN": 7.0, "TASK": 7.0, "LAK": 7.0}], "agreement": {"margin": 8.0, "all methods": {"on_each_member's_sign": {"agree": 1, "disagree": 0, "too_close_to_tell": 4}, "on_each_pair's_order": {"agree": 0, "disagree": 0, "too_close_to_tell": 10}}, "TASK against r²SCAN": {"on_each_member's_sign": {"agree": 2, "disagree": 0, "too_close_to_tell": 3}, "on_each_pair's_order": {"agree": 0, "disagree": 0, "too_close_to_tell": 10}, "mean_difference": -0.4, "mean_absolute_difference_as_percent_of_the_mean_size": null, "mean_absolute_difference_in_changes_between_members_as_percent_of_their_mean_size": null}, "LAK against r²SCAN": {"on_each_member's_sign": {"agree": 2, "disagree": 0, "too_close_to_tell": 3}, "on_each_pair's_order": {"agree": 0, "disagree": 0, "too_close_to_tell": 10}, "mean_difference": 0.6, "mean_absolute_difference_as_percent_of_the_mean_size": null, "mean_absolute_difference_in_changes_between_members_as_percent_of_their_mean_size": null}, "HSE06 against r²SCAN": {"on_each_member's_sign": {"agree": 1, "disagree": 0, "too_close_to_tell": 3}, "on_each_pair's_order": {"agree": 0, "disagree": 0, "too_close_to_tell": 6}, "mean_difference": -2.5, "mean_absolute_difference_as_percent_of_the_mean_size": 30.3, "mean_absolute_difference_in_changes_between_members_as_percent_of_their_mean_size": null}}}, {"quantity": "the lattice's mean linear strain over the dopants' density, in Å³", "methods_and_checks": ["r²SCAN in VASP 6.6.1 (our patched build): the stress of an ordered supercell, relaxed at the undoped lattice, over the host's stiffness. Against measured lattices, for 17 dopants in Si, Ge, diamond, GaAs, GaSb and two oxides, the median error in the strain over the dopants' density was 0.25 Å³, or 9%, with every sign right, which passed our check. In those oxides, Nb's in SrTiO₃ was 1% too large, and Sn's in In₂O₃ 37% too small. It has no layered host."], "members": [{"member": "0.926% of the Si sites (4.5×10²⁰ cm⁻³)", "r²SCAN": 1.18}, {"member": "1.56% of the Si sites (7.6×10²⁰ cm⁻³)", "r²SCAN": 1.18}, {"member": "3.12% of the Si sites (1.5×10²¹ cm⁻³)", "r²SCAN": 1.17}, {"member": "3.7% of the Si sites (1.8×10²¹ cm⁻³)", "r²SCAN": 1.16}, {"member": "6.25% of the Si sites (3.0×10²¹ cm⁻³)", "r²SCAN": 1.16}]}]}